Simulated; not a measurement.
{"formula": "La8CoIrPd2", "space_group": "P2/m", "property": "plasma frequency and Fermi velocity", "method": {"name": "r²SCAN", "program": "The DFT code and BoltzTraP2 26.3.1", "known_error": "In our tests on 28 metals, its plasma frequencies missed the measured ones by 13% in the median and were mostly too high, most of all in the magnets Fe and FeSn, at 1.7 and 2.6 times the measured."}, "notes": ["BoltzTraP2 interpolated the bands from 3136 irreducible k-points. The sums over the Fermi surface are at 300 K, without spin–orbit coupling. The plasma frequency is Drude's, unscreened. All electrons are taken to have one mean free path λ, which isn't calculated. Correlations that make electrons heavier are left out.", "The remaining notes are on the crystal's structure and ground state.", "r²SCAN puts the magnetic metals Cr, Fe and Co too low in energy beside many of their compounds, so one that has been made can seem unstable, most of all where that element is among its competing phases."], "structure": {"cell": {"a": 6.177, "b": 8.8, "c": 7.032, "beta": 94.89}, "sites": [["La", "2m", 0.3947, 0, 0.2383], ["La", "2n", 0.4037, 0.5, 0.2405], ["La", "4o", 0.1068, 0.2411, 0.7736], ["Co", "1a", 0, 0, 0], ["Ir", "1b", 0, 0.5, 0], ["Pd", "2l", 0.5, 0.2497, 0.5]], "relaxed_in": "r²SCAN", "starting_structure": "a calculated one from the Alexandria database"}, "values": {"plasma_frequency_eV": 2.31, "rms_fermi_velocity_1e5_m_per_s": 2.87, "resistivity_times_mean_free_path_1e-16_ohm_m2": 28.3, "lowest_plasma_frequency_eV": 2.07, "highest_plasma_frequency_eV": 2.7, "resistivity_times_mean_free_path_along_best_axis_1e-16_ohm_m2": 21.0, "resistivity_times_mean_free_path_along_worst_axis_1e-16_ohm_m2": 34.4}, "ground_state": {"method": "r²SCAN", "program": "dft", "energy_above_hull_meV_per_atom": 80, "magnetic_order": "none"}, "notes_on_the_results": {"notes": ["The plasma frequency is 2.70 eV at 16° from the normal to the bc plane, 2.09 along b and 2.07 at 16° from c, with a root mean square of 2.31. On their own k-mesh, these sums have 0.79 states per eV and atom at the Fermi level.", "The resistivity times λ is 21.0 × 10⁻¹⁶ Ω m² at 17° from the normal to the bc plane, 34.3 at 17° from c and 34.4 along b, with a harmonic mean of 28.3."]}, "run_times": {"this_property": ["r²SCAN single point with band energies, 12 runs (12 atoms, 120 k-points): from 27 s (bands at 424 k-points) to 2.9 min (bands at 1,045 k-points) on 16 vCPUs, summing to 16 min.", "BoltzTraP2, band interpolation and Boltzmann transport, 5 runs (12 atoms, 8 bands): from 4 s (73 irreducible k-points) to 85 s (3,136 irreducible k-points) on 4 vCPUs (AMD EPYC), summing to 1.8 min.", "Together these used 4.5 vCPU-hours."]}}